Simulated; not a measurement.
{"formula": "Ca3Mg2Ag3", "space_group": "P6_3/mcm", "property": "orbital make-up of the electronic states", "method": {"name": "r²SCAN, with Löwdin's projections of the states", "program": "our DFT code", "known_error": "In our tests on 61 crystals, our DFT code and VASP agreed within 0.05 eV on a centre and 1 point on a share nine times in ten, but another choice of orbitals often changes a share by 10 to 60% of itself, and typically moves a centre by 0.1 eV, or by 0.3 for an early metal's d and 0.7 for a metal's p."}, "notes": ["Our DFT code projects the states on free atoms' orbitals, made orthogonal by Löwdin's method, and our own script averages over energy, so counts and shares are approximate.", "A shell's centre is the mean energy of the middle 80% of its filled states, over all its element's atoms, and its marks are the means around their 10% and 90% points. Its count includes its share of the bonds, so a formally empty shell has one too.", "Energies are from the Fermi level, and states are counted down to −12 eV. A shell may have gaps between its marks, so its centre is a mean and needn't be a level. Weight in a distant band can pull a mark far out, and the centre too.", "Densities of states are of both spins, and are converged to about 5%, except beside narrow peaks and in dips. Those at the Fermi level are averaged over about 0.1 eV, so beside a steep edge they take in its tail.", "The empty d shell of Ca is projected on for the shares, and not for the counts.", "The d shell of Ca is wide enough to take in part of the neighbours' states, so its weight at the Fermi level can be too high."], "caution": "Some of these results are doubtful; see the notes after them.", "values": {"filled_shells": {"Ag 4d": {"electrons_per_atom": 9.9, "centre_eV": -5.17, "lower_mark_eV": -5.4, "upper_mark_eV": -4.9}}, "states_at_the_fermi_level_per_eV_per_atom": 0.57, "mean_states_per_eV_per_atom_in_ranges_from_the_fermi_level": {"−1.5 to 0 eV": 0.42, "−0.3 to 0 eV": 0.47, "0 to 0.3 eV": 0.56, "0 to 1.5 eV": 0.56}, "shares_at_the_fermi_level_percent": {"Ca 3d": 43, "Ag 4d": 2, "the rest": 56}, "states_at_the_fermi_level_per_eV_per_atom_of_its_element": {"Ca 3d": 0.64, "Ag 4d": 0.028}}, "structure": {"cell": {"a": 8.759, "c": 6.028}, "sites": [["Ca", "6g", 0.2649, 0, 0.25], ["Mg", "4d", "1/3", "2/3", 0], ["Ag", "6g", 0.5975, 0, 0.25]], "relaxed_in": "r²SCAN", "starting_structure": "a calculated one from the Alexandria database"}, "ground_state": {"method": "r²SCAN", "program": "our DFT code", "energy_above_hull_meV_per_atom": 27, "magnetic_order": "none"}, "notes_on_the_results": {"notes": ["Within 1.5 eV of the Fermi level the density of states, per eV and atom and averaged over about 0.1 eV, is highest (0.67) at +0.60 eV. Within 1.5 eV of the Fermi level it is lowest (0.33) at the lower end of that range.", "The rest of the states lies in shells that aren't named, such as most elements' outer s, or in no orbital, as between the atoms. At the Fermi level it is so large that the named shells are a poor description. Most metals' empty p shells aren't projected on, so their neighbours' counts and shares take in part of that weight."]}, "run_times": {"this_property": ["Our DFT code, r²SCAN single point with density of states, 2 runs (16 atoms, 150 k-points, 891-point k-mesh for the density of states): 29 to 31 s each on 16 vCPUs (AMD EPYC).", "Of these, the runs added for the analysis of the shells (methods run: r²SCAN) used 8.3 vCPU-minutes.", "Of these, the runs added for the analysis of the Fermi level (methods run: r²SCAN) used 7.7 vCPU-minutes.", "A calculation may also rest on runs that weren't added for it."]}}